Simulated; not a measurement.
{"material": "perovskite LaAlO₃, as a (110) film at +2% biaxial strain", "wanted": "its permittivity, soft modes and gap, as a capacitor's dielectric", "series": ["perovskite LaAlO₃, as a (hkl) film at +2% biaxial strain: the film's plane changes", "perovskite LaAlO₃, as a (110) film under biaxial strain: the strain changes", "perovskite LaMO₃, as a (110) film at +2% biaxial strain: M changes"], "method": "Plane-wave PAW DFT in VASP 6.6.1 (a patched build, r10), at 0 K and without spin, in a neutral periodic cell, La₄Al₄O₁₂. It has a cutoff of 600 eV, mostly the GW potentials, a correction for Pulay stress, and 16 k-points, moved a quarter of a step off Γ. The learned potential PET-MAD searched for distortions from 34 shaken starts, in 2 orientations, and PBEsol relaxed its lowest 2 minima and went on from the lowest. Each functional relaxed the atoms and the lattice itself, and went on downhill wherever a vibration at Γ was unstable, alone or with a strain, whose stiffness was taken from the learned potential. So only distortions with this cell's period were tried. The film is a bulk cell with no surfaces, which can stretch and shear out of its plane. Its strain is counted from the stress-free cell's lattice in the same functional, made cubic at its own volume, and is positive in tension. Force constants are by central differences: along all 57 directions in PBEsol, and along the soft and polar ones (8 in r²SCAN+rVV10 and 7 in the LDA) in the others, with PBEsol's between the rest. Optical permittivities and Born charges are by perturbation theory, which VASP doesn't have for meta-GGAs. So each permittivity that is labelled r²SCAN+rVV10 has that functional's structure and forces, but PBEsol's optical part and Born charges on that structure. For fields of 1 MV/cm, the atoms are relaxed at fixed strain under the field's forces on their zero-field Born charges, with the symmetry that the field leaves. Gaps are on a finer mesh through Γ. A hybrid's is for the r²SCAN+rVV10 structure, as PBEsol's gap there plus the hybrid's change from it on a coarse mesh. The dielectric-dependent hybrid is PBE0 with its share of exact exchange set to 1 over PBEsol's mean optical permittivity there.", "definitions": "Permittivities are relative and at fixed strain, for one domain with classical ions at 0 K, and have no part from moving walls, hopping defects or carriers. a, b and c are the conventional axes of the ideal perovskite structure, as this cell deforms them. Where it shears them, values along a, b and c are along the three perpendicular directions that lie nearest to them. A mean is a third of the trace. A numerical range is for every force constant being 0.1 eV/Å² stiffer or softer, and a permittivity is given as over a value where a direction that carries a dipole is too flat to resolve. The permittivity between two fields is the change in electric displacement over the change in field, each applied to the relaxed cell. An axis's soft mode is the lowest transverse vibration that gives at least a tenth of the ions' permittivity along it, or else the one that gives most. Where several give about a tenth, a slight change in the forces can change which that is. Even with no strain, a film's plane can split equal vibrations, and so their share. A negative frequency is an imaginary one. A polar distortion is one that allows a polarisation which the ions on their ideal sites wouldn't, and may be only a dopant's off-centring. Shifts are from the nearest ideal sites, less the anions' mean shift. Their polarisation has no part from the electrons, and includes that of the atoms that move around a dopant or vacancy, which isn't ferroelectricity. Space groups hold within 0.012 Å, and coordinations are Hoppe's effective ones. A cell's framework is the bonds of the cations on Al's sites, up to 1.3 times each one's mean length. The cell counts as its phase while it keeps most of the ideal framework's bonds, gains few others, and keeps roughly its shape, so it may be tilted, distorted, or rebuilt around a dopant.", "known_errors": ["Against measurements, where the first method is judged by marks that were set beforehand. In these checks alone, a cell with any polar distortion counts as having a 1/ε of 0, since none of the measured crystals is ferroelectric.", "1/ε of zirconates, hafnates, scandates and like perovskites at room temperature, in r²SCAN+rVV10, PBEsol and the LDA: 22 values are off by a mean 10%, 13% and 11%, or with signs −2.5%, −8% and −2.3% (mark 20%). That passes.", "1/ε between undoped oxides or their axes, in r²SCAN+rVV10, PBEsol and the LDA: 20 changes are off by 23%, 24% and 26% of their mean size (mark 50%); the sign is right in 20, 20 and 20 of 20 (mark 80%). That passes. Scored again afterwards, with each polar cell's own permittivity: 20 changes are off by 24%, 26% and 26% of their mean size; the sign is right in 20, 19 and 20 of 20.", "Anatase's soft mode under strain, with no measurement on strained rutile, in r²SCAN+rVV10, PBEsol and the LDA: 3 changes are off by 113%, 121% and 62% of their mean size (mark 50%); the sign is right in 3, 3 and 3 of 3 (mark 100%). That misses.", "The permittivity in a field has no check against measurements for such oxides.", "Undoped oxides' soft modes at room temperature, in r²SCAN+rVV10, PBEsol and the LDA: 11 values are off by a mean 17%, 27% and 15%, or with signs −14%, −27% and −9% (mark 15%). That misses.", "Lattice constants from rutile to RuO₂, IrO₂ and SnO₂, in r²SCAN+rVV10, PBEsol and the LDA: 6 changes are off by 10%, 17% and 16% of their mean size (mark 20%); the sign is right in 6, 6 and 6 of 6 (mark 100%). That passes.", "Undoped oxides' lattice constants at room temperature, in r²SCAN+rVV10, PBEsol and the LDA: 12 values are off by a mean 0.2%, 0.3% and 1.2%, or with signs −0.2%, −0.3% and −1.2% (mark 0.5%). That passes.", "Undoped oxides' optical permittivity, which for the first method is PBEsol's on its structure, in r²SCAN+rVV10, PBEsol and the LDA: 7 values are off by a mean 15%, 16% and 15%, or with signs 15%, 16% and 15% (mark 10%). That misses.", "Undoped oxides' gaps, mostly optical ones, in HSE06, the dielectric-dependent hybrid, r²SCAN+rVV10, PBEsol and the LDA: 18 values are off by a mean 8%, 6%, 29%, 42% and 40%, or with signs −2.6%, 3.0%, −29%, −42% and −40% (mark 10%); 11 changes are off by 38%, 20%, 38%, 48% and 43% of their mean size (mark 50%); the sign is right in 10, 11, 10, 9 and 10 of 11 (mark 80%). That passes.", "A ferroelectric cell's permittivity is that of one frozen domain. So a dopant or strain that makes it more polar can lower it here, and yet raise it at room temperature, by bringing the Curie point nearer. No such permittivity has a check against measurements.", "A finer k-mesh moved a soft mode's force constant by up to 0.1 eV/Å² in rutile, anatase and SrTiO₃, which is about 3% of a permittivity of 100, and 30% of one of 1,000. Equivalent axes can differ by as much. Four cases were repeated whole on finer meshes, which moved their gaps by under 1%.", "In the first 63 repeats in Quantum ESPRESSO, with other potentials, PBEsol's 1/ε differed by a median 3%. Soft crystals differed more: KTaO₃'s permittivity was about 330 here and 2,500 there, and BaO's 109 and 75.", "The learned potential slightly favours polar forms. Of the first 135 cells that were searched again from another seed, two ended lower, by 1 and 4 meV per formula unit. "], "static_permittivity_normal_to_the_film": {"r²SCAN+rVV10": 26.0, "PBEsol": 27.5, "LDA": 25.5}, "static_permittivity_along_a_b_c": {"r²SCAN+rVV10": [27.5, 27.5, 31.7], "PBEsol": [28.1, 28.1, 32.6], "LDA": [26.5, 26.5, 30.2]}, "mean_static_permittivity": {"r²SCAN+rVV10": 28.9, "PBEsol": 29.6, "LDA": 27.8}, "principal_static_permittivities": {"r²SCAN+rVV10": [25.3, 29.0, 32.5], "PBEsol": [25.7, 28.7, 34.4], "LDA": [24.4, 27.6, 31.3]}, "optical_permittivity_along_a_b_c": {"PBEsol on the r²SCAN+rVV10 structure": [4.77, 4.77, 4.84], "PBEsol": [4.73, 4.73, 4.81], "LDA": [4.71, 4.71, 4.79]}, "normal to the film": {"static_permittivity's_numerical_range": {"r²SCAN+rVV10": [25.7, 26.4], "PBEsol": [27.1, 27.9], "LDA": [25.2, 25.9]}, "permittivity_between_fields_of_±1_MV_per_cm": {"r²SCAN+rVV10": 26.0, "PBEsol": 27.5, "LDA": 25.6}, "polarisation_gained_in_each_field_uC_per_cm2": {"r²SCAN+rVV10": [2.22, 2.22], "PBEsol": [2.35, 2.35], "LDA": [2.18, 2.18]}, "energy_stored_in_each_field_J_per_cm3": {"r²SCAN+rVV10": [1.11, 1.11], "PBEsol": [1.17, 1.17], "LDA": [1.09, 1.09]}}, "soft_mode_along_a_b_c_per_cm": {"r²SCAN+rVV10": [159, 159, 159], "PBEsol": [150, 150, 150], "LDA": [162, 162, 162]}, "its_share_of_the_ions'_permittivity": {"r²SCAN+rVV10": [0.11, 0.11, 0.66], "PBEsol": [0.18, 0.18, 0.58], "LDA": [0.15, 0.15, 0.6]}, "the_cell's_lowest_and_highest_optical_vibration_per_cm": {"PBEsol": [53, 719]}, "gap_eV": {"r²SCAN+rVV10": 4.12, "PBEsol": 3.7, "LDA": 3.65, "HSE06": 5.1, "dielectric-dependent hybrid": 5.49}, "dielectric-dependent_hybrid's_share_of_exact_exchange": 0.209, "space_group": {"r²SCAN+rVV10": "C2/c", "PBEsol": "C2/c", "LDA": "C2/c"}, "a_b_c_A": {"r²SCAN+rVV10": [3.799, 3.799, 3.856], "PBEsol": [3.795, 3.795, 3.855], "LDA": [3.764, 3.764, 3.823]}, "angles_deg": {"r²SCAN+rVV10": [90.1, 90.1, 91.7], "PBEsol": [90.2, 90.2, 91.8], "LDA": [90.2, 90.2, 91.8]}, "volume_per_formula_unit_A3": {"r²SCAN+rVV10": 55.63, "PBEsol": 55.5, "LDA": 54.15}, "mean_polar_shift_of_Al_along_a_b_c_A": {"r²SCAN+rVV10": [0.0, 0.0, 0.0], "PBEsol": [0.0, 0.0, 0.0], "LDA": [0.0, 0.0, 0.0]}, "mean_angle_at_the_anions_that_join_octahedra_deg": {"r²SCAN+rVV10": 168.7, "PBEsol": 166.3, "LDA": 167.3}, "as_a_film": {"normal_along_a_b_c": [0.71, 0.71, 0.0], "mean_stress_in_the_plane_GPa": {"r²SCAN+rVV10": 8.1, "PBEsol": 7.4, "LDA": 8.0}, "energy_over_the_stress-free_cell_meV_per_formula_unit": {"r²SCAN+rVV10": 55.4, "PBEsol": 49.5, "LDA": 52.1}}, "what_explains_them_in_r²SCAN+rVV10": {"by_element": {"La": {"mean_bond_A": 2.66, "shortest_bond_A": 2.515, "coordination": 11.0, "largest_shift_A": 0.0, "mean_PBEsol_born_charge_along_a_b_c_e": [4.38, 4.38, 4.48]}, "Al": {"mean_bond_A": 1.918, "shortest_bond_A": 1.904, "coordination": 6.0, "largest_shift_A": 0.0, "mean_PBEsol_born_charge_along_a_b_c_e": [2.94, 2.94, 2.94]}, "O": {"largest_shift_A": 0.2, "mean_PBEsol_born_charge_along_a_b_c_e": [-2.44, -2.44, -2.48]}}, "framework's_bonds": {"ideal": 24, "lost": 0, "new": 0}, "valence_edge": {"over_the_mean_potential_at_the_oxygen_cores_eV": 121.97, "elements'_shares": {"O": 0.96}}, "conduction_edge": {"over_the_mean_potential_at_the_oxygen_cores_eV": 126.08, "elements'_shares": {"La": 0.88, "O": 0.12}}}, "changes": {"from": "perovskite LaAlO₃, as a (110) film at 0% biaxial strain", "1000 over the static permittivity normal to the film": {"r²SCAN+rVV10": 1.4, "PBEsol": 1.2, "LDA": 1.5, "methods_agree_on_the_sign": "yes"}, "1000 over the mean static permittivity": {"r²SCAN+rVV10": -3.6, "PBEsol": -3.4, "LDA": -3.3, "methods_agree_on_the_sign": "yes"}, "the permittivity between fields of ±1 MV/cm normal to the film": {"r²SCAN+rVV10": -1.0, "PBEsol": -1.2, "LDA": -1.1, "methods_agree_on_the_sign": "yes"}, "the gap, in eV": {"r²SCAN+rVV10": -0.2, "PBEsol": -0.19, "LDA": -0.2, "HSE06": -0.2, "dielectric-dependent hybrid": -0.19, "methods_agree_on_the_sign": "yes"}}, "r²SCAN+rVV10_structure": {"cell_A": [[3.799, -0.058, -3.865], [3.799, -0.058, 3.847], [0.115, -7.597, 0.018]], "fractional_positions": {"La": "0.9996 0.9996 0.4996; 0.0004 0.0004 0.0004; 0.5004 0.5004 0.5004; 0.4996 0.4996 0.9996", "Al": "0.0000 0.5000 0.7500; 0.0000 0.5000 0.2500; 0.5000 0.0000 0.7500; 0.5000 0.0000 0.2500", "O": "0.0365 0.5077 0.5001; 0.9635 0.4923 0.9999; 0.2649 0.2649 0.7649; 0.4635 0.9923 0.4999; 0.2351 0.2351 0.2351; 0.5365 0.0077 0.0001; 0.2357 0.7645 0.7721; 0.2643 0.7355 0.2279; 0.7643 0.2355 0.7279; 0.7351 0.7351 0.7351; 0.7357 0.2645 0.2721; 0.7649 0.7649 0.2649"}}, "run_times": ["a search with the learned potential PET-MAD, 2 runs (20 atoms): 71 to 97 s each on 16 vCPUs (AMD EPYC, Intel Xeon).", "PBEsol relaxation in VASP, 7 runs (20 atoms): 97 to 380 s each on 16 vCPUs (AMD EPYC, Intel Xeon).", "PBEsol forces on displaced atoms in VASP, 5 runs (20 atoms): 500 to 889 s each on 16 vCPUs (AMD EPYC, Intel Xeon).", "r²SCAN+rVV10 relaxation in VASP, 2 runs (20 atoms): 671 to 946 s each on 16 vCPUs (AMD EPYC).", "PBEsol permittivity and Born charges by perturbation theory in VASP, 3 runs (20 atoms): 475 to 805 s each on 16 vCPUs (AMD EPYC).", "r²SCAN+rVV10 forces on displaced atoms in VASP, 5 runs (20 atoms): 537 to 575 s each on 16 vCPUs (AMD EPYC, Intel Xeon).", "r²SCAN+rVV10 relaxation under constant forces in VASP (20 atoms): 1,324 s on 16 vCPUs (AMD EPYC).", "r²SCAN+rVV10 levels on a fine mesh in VASP (20 atoms): 272 s on 16 vCPUs (Intel Xeon).", "PBEsol relaxation under constant forces in VASP (20 atoms): 202 s on 16 vCPUs (AMD EPYC).", "PBEsol levels on a fine mesh in VASP, 3 runs (20 atoms): 130 to 161 s each on 16 vCPUs (AMD EPYC).", "LDA relaxation in VASP, 2 runs (20 atoms): 157 to 229 s each on 16 vCPUs (AMD EPYC).", "LDA forces on displaced atoms in VASP, 2 runs (20 atoms): 360 to 539 s each on 16 vCPUs (AMD EPYC, Intel Xeon).", "LDA permittivity and Born charges by perturbation theory in VASP (20 atoms): 311 s on 16 vCPUs (Intel Xeon).", "LDA relaxation under constant forces in VASP (20 atoms): 128 s on 16 vCPUs (Intel Xeon).", "LDA levels on a fine mesh in VASP (20 atoms): 133 s on 16 vCPUs (AMD EPYC).", "HSE06 single point in VASP, 2 runs (20 atoms): 255 to 306 s each on 32 vCPUs (AMD EPYC).", "dielectric-dependent hybrid single point in VASP (20 atoms): 308 s on 32 vCPUs (AMD EPYC)."]}